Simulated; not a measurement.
{"about": "The threshold displacement energy is the least kinetic energy that one atom of a crystal has to be given for a defect to be left behind. It decides which ions and electrons damage the crystal in plasma etching, ion implantation and electron microscopy, and it depends strongly on the direction of the kick.", "case": "Hf, bonded to 7 O, in HfO2 (monoclinic baddeleyite structure), kicked in one direction (random direction 4, along [−0.6 −0.44 1], 25° from pointing at a bonded neighbour)", "series": ["Displacing Hf, bonded to 7 O, in HfO2 (monoclinic baddeleyite structure), as the kick's direction (indexed in axes of about 5.1, 5.2 and 5.3 Å, with β = 99°) changes", "Displacing an atom A, bonded to 7 X, in crystals AX2 of the monoclinic baddeleyite structure, with the kick's direction fixed (random direction 4, along [−0.6 −0.44 1], 25° from pointing at a bonded neighbour), as the crystal changes"], "method": "Born–Oppenheimer molecular dynamics in r²SCAN, in VASP (plane waves to 400 eV, the PAW files Hf_pv, O_GW_new, the Γ point alone, no spin, and Gaussian smearing of 0.1 eV), in a cell of 192 atoms at the lattice constants of r²SCAN. One atom of the relaxed crystal is given the kick, and our own velocity Verlet integrator moves the atoms on VASP's forces. Friction on the half of the atoms that lie farthest from the kick stands in for the rest of the crystal. A trajectory ends once every atom is back on a site of its own element, though not necessarily its first one, or once the damage has stopped changing. What is left is then relaxed, and counts as damage if an atom is still out of place and the cell lies over 0.5 eV above the perfect one. The kick is raised in strides of 20%, or more while no atom gets far, and the first stride that leaves damage is halved. Where an atom first went over 1.8 bonds and came back, at under two thirds of the threshold, the kicks 9.5% on either side are tried too.", "limits": "The nuclei are classical and start at rest, with no thermal or zero-point motion, which would blur the threshold. The electrons stay in their lowest state without spin, so excited states and doping play no part. The cell as a whole is neutral, though a vacancy and an interstitial in it can take opposite charges. Damage counts as lasting if it's still there at the end, however small the barrier to its healing, so much of it may not survive at room temperature. A stronger kick doesn't always leave more damage, and a narrow window of damage can be missed between the kicks that were tried, or below them.", "tests_of_the_method": "The cell's size, the friction and the rules for ending a trajectory were tested without DFT, on 180 thresholds in eight classical models of Si, diamond, SiC, GaN, CdTe, quartz and MgO, against longer runs in cells of about 4,000 atoms with no friction, and with the damage relaxed in both. Of the thresholds for any damage, 60% were the same and 86% within 20%, but 8% differed by over a factor of 1.5, and those for a vacancy and an interstitial did about as well. In the same models a search in steps of 9.5% found a lower window of damage in a tenth of the cases, a median 30% lower. The PAW files' errors at short range are from two free atoms' energy in r²SCAN, in VASP at 400 eV, less that with all electrons, in PySCF. Of 24 relaxed vacancy–interstitial pairs that were drawn at random (in Al2O3, AlN, GaAs, Ge, MgO, Si3N4, SiC, SiGe, SiO2), and run for 0.5 ps at about 250 K, 24 lasted. ", "lab_check": "In oxides this method missed its check against measurements. It sets r²SCAN's least threshold for a vacancy and an interstitial, over 10 to 16 directions, against one study's least threshold for each atom, as measured by irradiation with electrons: Al in Al2O3, 16.4 against 18 eV (−9%, Radiation Effects 74, 181 (1983)); O in Al2O3, 21.6 against 76 eV (−72%, Radiation Effects 74, 181 (1983)); O in MgO, 19.7 against 49 eV (−60%, J. Chem. Phys. 90, 807 (1989)). Other measurements for O in Al2O3 run from 40 to 90 eV. The median error is 60%, against a pass mark of 25%. Of the 3 pairs whose measured values differ by a factor of 1.5 or more, 3 are in the right order, against a mark of 80%, and the error in their log ratios is 81% of those ratios' size, against a mark of 50%. That is 3 of the 6 atoms that were planned, and the rest were left out for their cost and their little use in chips. Our damage may be among any element and has to last only a picosecond or less, whereas a measurement is put down to one element, and sees only defects that last far longer. The cause of the miss isn't known. These lowest pairs were each run for 0.5 ps at about 280 K and at 890 K. That of O in Al2O3 healed in one of its two runs, but the next lowest, at 23.7 eV, lasted, as did the other two.", "crystal_in_r²SCAN": {"name": "HfO2 (monoclinic baddeleyite structure)", "axes_in_which_directions_are_indexed_Å": {"a": [5.091, 0.0, -0.01], "b": [0.0, 5.159, 0.0], "c": [-0.857, 0.0, 5.198]}, "volume_per_atom_Å³": 11.37, "masses_Da": {"Hf": 178.49, "O": 16.0}, "shortest_distance_between_the_supercell's_images_Å": 13.4, "the_struck_atom's_bonds_Å": {"O": [2.03, 2.04, 2.13, 2.13, 2.15, 2.23, 2.24]}, "the_struck_atom's_Bader_charge": 2.63, "mean_Bader_charges": {"Hf": 2.63, "O": -1.32}}, "direction": {"name": "random direction 4, along [−0.6 −0.44 1], 25° from pointing at a bonded neighbour", "unit_vector": [-0.569, -0.328, 0.754], "atoms_near_its_line": [{"element": "O", "ahead_Å": 0.8, "aside_Å": 1.97}, {"element": "O", "ahead_Å": 1.26, "aside_Å": 1.75}, {"element": "O", "ahead_Å": 2.01, "aside_Å": 0.95}, {"element": "Hf", "ahead_Å": 3.28, "aside_Å": 1.05}, {"element": "O", "ahead_Å": 4.19, "aside_Å": 1.09}, {"element": "O", "ahead_Å": 4.97, "aside_Å": 1.34}]}, "threshold_displacement_energy_in_r²SCAN": {"for_any_lasting_damage": {"eV": 16.4, "between_eV": [15.7, 17.2]}, "for_a_vacancy_and_an_interstitial": "None of the kicks that were tried, up to 51.4 eV, left it.", "about": "Each is the middle of the two kicks that it lies between. The second needs an empty site: one that is left over when as many sites as possible are each given an atom of their own, within 0.8 of their shortest bond, or 0.65 for an atom of another element that has a nearer site. The second is usually sought up to three times the first, or 153 eV. The first also counts switched bonds and swapped atoms, if they cost over 0.5 eV. Either counts damage among any of the crystal's elements, and not only the struck one."}, "kicks_tried_in_r²SCAN": [{"kick_eV": 11.9, "outcome": "no damage: the crystal healed", "farthest_move_of_the_struck_atom_Å": 1.24, "most_kinetic_energy_of_another_atom_eV": 1.9, "fs": 138, "steps": 39, "drift_in_energy_as_percent_of_the_kick": 1.7}, {"kick_eV": 14.3, "outcome": "no damage: the crystal healed", "farthest_move_of_the_struck_atom_Å": 1.38, "most_kinetic_energy_of_another_atom_eV": 2.3, "fs": 218, "steps": 61, "drift_in_energy_as_percent_of_the_kick": 2.4}, {"kick_eV": 15.7, "outcome": "no damage: the crystal healed", "farthest_move_of_the_struck_atom_Å": 1.46, "most_kinetic_energy_of_another_atom_eV": 2.6, "fs": 280, "steps": 79, "drift_in_energy_as_percent_of_the_kick": 2.9}, {"kick_eV": 17.2, "outcome": "damage with no empty site (atoms between sites or sharing one: 1 Hf)", "farthest_move_of_the_struck_atom_Å": 1.55, "most_kinetic_energy_of_another_atom_eV": 2.9, "stored_energy_eV": 2.85, "fs": 672, "steps": 183, "drift_in_energy_as_percent_of_the_kick": 6.2}, {"kick_eV": 20.6, "outcome": "no damage: the crystal healed", "farthest_move_of_the_struck_atom_Å": 1.74, "most_kinetic_energy_of_another_atom_eV": 3.7, "fs": 518, "steps": 143, "drift_in_energy_as_percent_of_the_kick": 4.2}, {"kick_eV": 24.8, "outcome": "no damage: the crystal healed", "farthest_move_of_the_struck_atom_Å": 1.98, "most_kinetic_energy_of_another_atom_eV": 4.7, "fs": 494, "steps": 138, "drift_in_energy_as_percent_of_the_kick": 2.8}, {"kick_eV": 29.7, "outcome": "no damage: the crystal healed", "farthest_move_of_the_struck_atom_Å": 2.23, "most_kinetic_energy_of_another_atom_eV": 6.0, "fs": 615, "steps": 176, "drift_in_energy_as_percent_of_the_kick": 1.9}, {"kick_eV": 35.7, "outcome": "damage with no empty site (atoms between sites or sharing one: 1 Hf)", "farthest_move_of_the_struck_atom_Å": 2.58, "most_kinetic_energy_of_another_atom_eV": 7.7, "stored_energy_eV": 2.84, "fs": 977, "steps": 276, "drift_in_energy_as_percent_of_the_kick": 2.6}, {"kick_eV": 42.8, "outcome": "damage with no empty site (atoms between sites or sharing one: 1 Hf)", "farthest_move_of_the_struck_atom_Å": 2.91, "most_kinetic_energy_of_another_atom_eV": 9.9, "stored_energy_eV": 2.84, "fs": 993, "steps": 288, "drift_in_energy_as_percent_of_the_kick": 1.1}, {"kick_eV": 51.4, "outcome": "no damage: the crystal healed", "farthest_move_of_the_struck_atom_Å": 3.28, "most_kinetic_energy_of_another_atom_eV": 12.4, "fs": 620, "steps": 198, "drift_in_energy_as_percent_of_the_kick": -0.1}], "course_of_the_weakest_damaging_kick_in_r²SCAN": {"kick_eV": 17.2, "columns": ["fs", "the struck atom's distance from its site, Å", "its kinetic energy, eV", "the cell's potential energy, eV"], "rows": [[10.55, 0.45, 14.91, 2.13], [13.35, 0.56, 13.54, 3.22], [19.43, 0.77, 10.14, 5.29], [28.18, 1.03, 6.34, 8.23], [42.31, 1.33, 2.59, 10.47], [61.06, 1.52, 0.61, 10.86], [94.81, 1.49, 1.1, 11.69], [139.81, 1.07, 1.73, 10.75], [207.31, 0.18, 1.85, 8.24], [308.55, 0.25, 0.13, 9.35], [462.3, 0.4, 0.0, 7.92]], "highest_potential_energy": {"eV": 11.82, "as_percent_of_the_kick": 69, "fs": 109.8, "the_struck_atom's_distance_from_its_site_Å": 1.38}, "most_kinetic_energy_of_another_atom": {"element": "Hf", "eV": 2.93, "fs": 61.1}, "closest_approaches_Å": {"Hf–Hf": 2.43, "Hf–O": 1.75, "O–O": 2.14}, "error_of_the_PAW_files_for_two_free_atoms_that_close_as_percent_of_the_kick": {"Hf–O": 0.0}}, "what_it_leaves_in_r²SCAN": {"kick_eV": 17.2, "the_struck_atom_ends": "on its own site, 0.1 Å from its start", "empty_sites": [], "atoms_out_of_place": 1, "those_atoms": [{"atom": "another Hf (number 61)", "moved_Å": 1.34, "nearest_site": "Hf", "from_that_site_Å": 1.34, "neighbours_Å": [["O", 1.95], ["O", 1.98], ["O", 2.0], ["O", 2.18], ["O", 2.2], ["O", 2.24], ["Hf", 2.99], ["Hf", 3.28]]}], "atoms_that_took_a_like_atom's_site": 0, "stored_energy_eV": 2.85, "stored_as_percent_of_the_kick": 17}, "energies_by_method": {"about": "Single points in VASP, without spin, on the r²SCAN structures from the kick of 17.2 eV, each less the perfect cell's energy in the same method. They show how far the methods agree on the energies behind the threshold, and aren't thresholds themselves.", "potential_energy_of_its_highest_frame": {"r²SCAN": {"eV": 11.82}, "PBEsol": {"eV": 11.32, "percent_over_r²SCAN": -4.2}, "RPBE": {"eV": 11.64, "percent_over_r²SCAN": -1.5}, "HSE06": {"eV": 11.96, "percent_over_r²SCAN": 1.2}, "with_other_settings": {"r²SCAN on four k-points": {"eV": 11.83, "percent_over_r²SCAN": 0.1}}, "the_methods_agree_on_its_sign": true}, "energy_stored_in_the_relaxed_damage": {"r²SCAN": {"eV": 2.85}, "PBEsol": {"eV": 2.78, "percent_over_r²SCAN": -2.6}, "RPBE": {"eV": 2.86, "percent_over_r²SCAN": 0.5}, "HSE06": {"eV": 2.85, "percent_over_r²SCAN": -0.1}, "with_other_settings": {"r²SCAN on four k-points": {"eV": 2.85, "percent_over_r²SCAN": 0.2}}, "the_methods_agree_on_its_sign": true}, "spin": "In r²SCAN, a start from parallel moments on the atoms around the damage finds no lower state with spin."}, "projectiles_from_r²SCAN's_threshold_for_any_damage": {"about": "The least energy with which each could hand a free atom of this element 16.4 eV, in one head-on collision. These aren't a real ion's thresholds: it loses energy on its way in and pushes on several atoms at once, but in a compound can hand on more by way of another element's atom.", "ions_eV": {"H": 734.0, "He": 191.0, "B": 76.1, "F": 47.2, "Ar": 27.4, "As": 19.7, "Xe": 16.8}, "electron_keV": 764.0}, "doubts": ["Some of these results are doubtful; see the notes after them."], "structures": {"about": "Lengths are in Å, positions are Cartesian, and atoms are counted from 0.", "primitive_cell": {"symbols": ["Hf", "Hf", "Hf", "Hf", "O", "O", "O", "O", "O", "O", "O", "O"], "cell": [[5.0915, 0.0, -0.0104], [0.0, 5.1587, 0.0], [-0.8572, 0.0, 5.1976]], "positions": [[0.4599, 0.216, 4.1151], [3.7744, 4.9427, 1.0721], [3.3457, 2.7954, 3.6709], [0.8885, 2.3634, 1.5163], [0.2476, 3.8289, 0.1092], [3.9866, 1.3299, 5.078], [4.4152, 1.2495, 2.4792], [-0.181, 3.9092, 2.708], [2.0543, 0.856, 0.8077], [2.1799, 4.3027, 4.3795], [2.6085, 3.4354, 1.7807], [1.6257, 1.7234, 3.4065]]}, "struck_atom_of_the_primitive_cell": 0, "supercell_in_primitive_vectors": [[2, 0, 2], [1, -1, -2], [2, 2, 0]], "struck_atom_of_the_supercell": {"number": 0, "starts_at": [0.461, 0.216, 4.115]}, "supercell_after_the_kick_of_17.2_eV": {"symbols": ["Hf", "Hf", "Hf", "Hf", "O", "O", "O", "O", "O", "O", "O", "O", "Hf", "Hf", "Hf", "Hf", "O", "O", "O", "O", "O", "O", "O", "O", "Hf", "Hf", "Hf", "Hf", "O", "O", "O", "O", "O", "O", "O", "O", "Hf", "Hf", "Hf", "Hf", "O", "O", "O", "O", "O", "O", "O", "O", "Hf", "Hf", "Hf", "Hf", "O", "O", "O", "O", "O", "O", "O", "O", "Hf", "Hf", "Hf", "Hf", "O", "O", "O", "O", "O", "O", "O", "O", "Hf", "Hf", "Hf", "Hf", "O", "O", "O", "O", "O", "O", "O", "O", "Hf", "Hf", "Hf", "Hf", "O", "O", "O", "O", "O", "O", "O", "O", "Hf", "Hf", "Hf", "Hf", "O", "O", "O", "O", "O", "O", "O", "O", "Hf", "Hf", "Hf", "Hf", "O", "O", "O", "O", "O", "O", "O", "O", "Hf", "Hf", "Hf", "Hf", "O", "O", "O", "O", "O", "O", "O", "O", "Hf", "Hf", "Hf", "Hf", "O", "O", "O", "O", "O", "O", "O", "O", "Hf", "Hf", "Hf", "Hf", "O", "O", "O", "O", "O", "O", "O", "O", "Hf", "Hf", "Hf", "Hf", "O", "O", "O", "O", "O", "O", "O", "O", "Hf", "Hf", "Hf", "Hf", "O", "O", "O", "O", "O", "O", "O", "O", "Hf", "Hf", "Hf", "Hf", "O", "O", "O", "O", "O", "O", "O", "O"], "cell": [[8.4685, 0.0, 10.3744], [6.806, -5.1587, -10.4056], [10.183, 10.3175, -0.0208]], "positions": [[0.38, 0.19, 4.17], [3.78, 4.93, 1.08], [3.31, 2.78, 3.67], [0.88, 2.34, 1.54], [0.25, 3.81, 0.12], [4.0, 1.32, 5.08], [4.41, 1.24, 2.48], [-0.18, 3.91, 2.72], [2.08, 0.88, 0.78], [2.15, 4.29, 4.39], [2.6, 3.44, 1.79], [1.63, 1.69, 3.4], [6.43, 0.24, -1.09], [9.73, 4.96, -4.16], [9.3, 2.8, -1.55], [6.84, 2.39, -3.7], [6.19, 3.86, -5.1], [9.93, 1.35, -0.12], [10.34, 1.24, -2.72], [5.77, 3.92, -2.5], [8.01, 0.88, -4.39], [8.17, 4.33, -0.85], [8.58, 3.44, -3.44], [7.57, 1.76, -1.79], [5.55, 0.21, 4.11], [8.85, 4.94, 1.08], [8.44, 2.79, 3.66], [5.97, 2.36, 1.51], [5.35, 3.81, 0.09], [9.07, 1.33, 5.06], [9.51, 1.25, 2.46], [4.91, 3.89, 2.7], [7.14, 0.84, 0.81], [7.26, 4.28, 4.36], [7.71, 3.41, 1.75], [6.72, 1.72, 3.41], [4.68, 0.21, 9.3], [8.0, 4.93, 6.25], [7.57, 2.79, 8.86], [5.12, 2.37, 6.7], [4.46, 3.81, 5.3], [8.21, 1.32, 10.26], [8.64, 1.24, 7.67], [4.07, 3.91, 7.89], [6.27, 0.83, 6.02], [6.44, 4.34, 9.54], [6.86, 3.39, 6.95], [5.84, 1.75, 8.63], [5.55, 5.36, 4.1], [8.85, 10.09, 1.07], [8.44, 8.0, 3.69], [6.0, 7.51, 1.51], [5.34, 8.97, 0.09], [9.02, 6.45, 5.08], [9.52, 6.4, 2.47], [4.9, 9.04, 2.67], [7.11, 5.94, 0.83], [7.3, 9.52, 4.13], [7.75, 8.49, 1.67], [6.7, 6.88, 3.42], [11.49, 0.2, -1.09], [14.06, 5.16, -3.06], [14.42, 2.63, -1.51], [11.9, 2.32, -3.73], [11.29, 3.82, -5.13], [15.05, 1.27, -0.11], [15.43, 1.24, -2.72], [10.89, 3.93, -2.53], [13.03, 0.77, -4.37], [13.35, 4.42, -1.14], [13.65, 3.28, -3.51], [12.62, 1.76, -1.76], [10.66, 0.24, 4.07], [14.0, 4.98, 1.04], [13.53, 2.82, 3.64], [11.08, 2.37, 1.48], [10.48, 3.85, 0.06], [14.17, 1.38, 5.05], [14.59, 1.25, 2.46], [10.01, 3.91, 2.67], [12.23, 0.84, 0.81], [12.35, 4.31, 4.34], [12.81, 3.46, 1.67], [11.81, 1.76, 3.36], [9.77, 0.23, 9.29], [13.07, 4.97, 6.24], [12.68, 2.79, 8.84], [10.21, 2.37, 6.69], [9.57, 3.82, 5.28], [13.31, 1.32, 10.24], [13.75, 1.27, 7.65], [9.15, 3.9, 7.88], [11.4, 0.9, 5.95], [11.5, 4.27, 9.57], [11.92, 3.46, 6.96], [10.97, 1.69, 8.56], [11.42, 5.38, -1.09], [14.82, 10.13, -4.16], [14.44, 8.04, -1.53], [11.88, 7.59, -3.75], [11.3, 9.02, -5.13], [15.05, 6.5, -0.14], [15.51, 6.5, -2.68], [10.88, 9.06, -2.52], [12.99, 6.0, -4.45], [13.16, 9.39, -0.82], [13.64, 8.62, -3.45], [12.86, 6.68, -2.01], [10.62, 5.39, 4.1], [13.95, 10.1, 1.06], [13.51, 7.97, 3.66], [11.06, 7.54, 1.5], [10.44, 8.98, 0.06], [14.17, 6.5, 5.05], [14.6, 6.4, 2.44], [10.01, 9.07, 2.63], [12.29, 6.06, 0.68], [12.38, 9.47, 4.36], [12.79, 8.6, 1.76], [11.83, 6.86, 3.35], [9.82, 5.35, 9.3], [13.1, 10.1, 6.24], [12.66, 7.93, 8.84], [10.16, 7.59, 6.66], [9.72, 8.89, 5.18], [13.31, 6.47, 10.25], [13.73, 6.41, 7.65], [9.04, 9.1, 7.96], [11.37, 6.07, 5.97], [11.5, 9.43, 9.58], [11.91, 8.61, 6.98], [10.93, 6.88, 8.59], [15.72, 0.22, 4.09], [19.07, 4.93, 1.06], [18.62, 2.79, 3.63], [16.17, 2.35, 1.5], [15.47, 3.79, 0.11], [19.24, 1.32, 5.04], [19.67, 1.23, 2.45], [15.09, 3.92, 2.69], [17.35, 0.86, 0.78], [17.45, 4.3, 4.35], [17.87, 3.44, 1.75], [16.9, 1.73, 3.39], [16.66, 5.37, -1.08], [19.89, 10.09, -4.16], [19.49, 7.95, -1.56], [17.03, 7.51, -3.75], [16.39, 9.07, -5.09], [20.11, 6.49, -0.15], [20.55, 6.41, -2.75], [15.95, 9.1, -2.5], [18.22, 6.03, -4.41], [18.32, 9.47, -0.86], [18.74, 8.6, -3.45], [17.79, 6.87, -1.82], [15.73, 5.38, 4.09], [19.05, 10.1, 1.04], [18.62, 7.95, 3.63], [16.17, 7.53, 1.5], [15.52, 9.0, 0.08], [19.21, 6.52, 5.06], [19.69, 6.4, 2.45], [15.1, 9.06, 2.68], [17.33, 6.0, 0.81], [17.46, 9.47, 4.34], [17.89, 8.58, 1.73], [16.89, 6.9, 3.39], [14.88, 5.36, 9.28], [18.18, 10.12, 6.23], [17.74, 7.98, 8.84], [15.3, 7.53, 6.68], [14.69, 8.98, 5.28], [18.39, 6.5, 10.25], [18.87, 6.44, 7.68], [14.24, 9.06, 7.87], [16.46, 6.0, 6.0], [16.62, 9.52, 9.5], [17.05, 8.57, 6.93], [16.03, 6.9, 8.6], [20.9, 5.34, 4.03], [24.14, 10.08, 1.05], [23.72, 7.95, 3.65], [21.26, 7.52, 1.48], [20.62, 8.99, 0.07], [24.46, 6.62, 5.01], [24.75, 6.4, 2.43], [20.18, 9.08, 2.66], [22.37, 5.95, 0.81], [22.57, 9.51, 4.31], [22.99, 8.56, 1.7], [21.95, 6.96, 3.4]]}}, "notes_on_the_results": {"doubts": ["At 17.2 eV the total energy drifted by +1.1 eV, or 6% of the kick.", "The damage at 17.2 eV lies in a narrow window, since the next stronger kick that was tried, 20.6 eV, left none."]}, "run_times": ["r²SCAN relaxation of the crystal's own cell in VASP (12 atoms): 1,256 s on 16 vCPUs (AMD EPYC).", "r²SCAN relaxation in VASP (192 atoms): 913 s on 32 vCPUs (AMD EPYC).", "a leg of a r²SCAN trajectory in VASP, 25 runs (192 atoms): 1,860 to 7,542 s each on 32 vCPUs (AMD EPYC, Intel Xeon).", "r²SCAN relaxation after a trajectory, in VASP, 3 runs (192 atoms): 736 to 980 s each on 32 vCPUs (AMD EPYC, Intel Xeon).", "single points in VASP (r²SCAN, PBEsol, RPBE), 3 runs (192 atoms): 316 to 399 s each on 32 vCPUs (AMD EPYC, Intel Xeon).", "single point in VASP (r²SCAN), 4 runs (192 atoms): 384 to 1,190 s each on 32 vCPUs (AMD EPYC, Intel Xeon).", "single points in VASP (r²SCAN, HSE06), 3 runs (192 atoms): 2,416 to 3,017 s each on 32 vCPUs (AMD EPYC, Intel Xeon).", "r²SCAN single point in VASP, with Bader's charges by critic2 (192 atoms): 284 s on 32 vCPUs (AMD EPYC)."]}